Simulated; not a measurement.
{"formula": "LiCeCu2P2", "space_group": "P-3m1", "property": "magnetic ground state among collinear orders", "method": {"name": "r²SCAN", "program": "dft", "known_error": "On compounds of Ce, Yb and the actinides in our tests, it told rightly whether a magnet has a net moment or is an antiferromagnet in 29 of 41, and gave moments to 30 of 43 that have no magnetic order."}, "notes": ["The moments are spins alone, and a site's is that within a sphere whose radius is about 0.4 of its atom's shortest bond.", "The polarisation is averaged over about 0.1 eV.", "r²SCAN leaves the 4f electron of trivalent Ce at the Fermi level, which can make an insulator a metal. A partly filled 4f shell has several states in r²SCAN, and a calculation can end in one that is up to 0.1 eV per atom above the lowest.", "r²SCAN can give a metal moments that are too large, or that the real one lacks, and can choose the wrong order.", "The moment on Ce is the spin alone, without the orbital moment, which opposes the spin and is usually larger."], "caution": "Some of these results are doubtful; see the notes after them.", "structure": {"cell": {"a": 4.017, "c": 6.787}, "sites": [["Li", "1a", 0, 0, 0], ["Ce", "1b", 0, 0, 0.5], ["Cu", "2d", "1/3", "2/3", 0.1575], ["P", "2d", "1/3", "2/3", 0.773]], "relaxed_in": "r²SCAN", "starting_structure": "a calculated one from the Materials Project"}, "values": {"magnetic_order": "ferromagnetic", "kind_of_order_is_decided_in_this_method": false, "net_moment_μB_per_formula_unit": 0.97, "magnetisation_T": 0.12, "site_moments_μB": {"Ce": 0.94}, "spin_polarisation_at_fermi_level_percent": 84, "list_of_orders": [{"order": "parallel spins", "energy_meV_per_magnetic_atom": 0}, {"order": "spins opposed in none of the Ce–Ce pairs at 4.00 Å, all at 6.76 Å and none at 6.93 Å", "energy_meV_per_magnetic_atom": 0.1}, {"order": "spins opposed in 2/3 of the Ce–Ce pairs at 4.00 Å, none at 6.76 Å and 1/3 at 6.93 Å", "energy_meV_per_magnetic_atom": 0.3}, {"order": "spins opposed in 2/3 of the Ce–Ce pairs at 4.00 Å, none at 6.76 Å and 2/3 at 6.93 Å", "energy_meV_per_magnetic_atom": 0.5}]}, "ground_state": {"method": "r²SCAN", "program": "dft", "energy_above_hull_meV_per_atom": 0}, "notes_on_the_results": {"notes": ["By their coarse meshes of k-points, the list's energies can be several meV off.", "The magnetic order is undecided, since the lowest states are too close to rank with confidence. One of them has opposed spins and no net moment, and the values are for another.", "This is the lowest state found from seven collinear starts. The list's distances and energies, per Ce, are from rougher runs with fewer k-points, on the structure relaxed from parallel spins. With the two compared states relaxed and with the full k-points, the best other state lies 0.9 meV per Ce higher. The best other state turns over less often than the simplest orders do, as with two layers up and two down. Against parallel spins, one of the simplest lies at +139 meV per Ce with the full k-points, and any that had only a rougher run may lie lower. The list leaves out further states, from +21 up."]}}